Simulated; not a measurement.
{"series": "Ions by the loss of Cl from MCl4(CO), in the gas", "what_changes": "the central atom, M", "about": "These values are gathered from the members' own records, and the series may have further members that aren't given here. A pair of members is compared in the methods that have both. The methods disagree on it if two put it in opposite orders, each by more than any stated margin, and it's otherwise too close to tell if one is within that margin. Signs are counted likewise. A percentage is null where the mean size is within the margin. Agreement between methods doesn't show that they're right.", "quantities": [{"quantity": "the threshold at 0 K of dissociative attachment, with the electron on what is lost, in eV", "methods_and_checks": ["A threshold is the least energy that an electron has to bring for the parts at rest, with no barrier or resonance calculated, and a negative one means that the step gives out energy. Single points in PySCF, in a triple-zeta basis with diffuse functions (quadruple zeta for CCSD(T)), on ωB97X-D3(BJ) structures, with a shared spin–orbit shift and, unless the value is vertical, zero-point energy. A member may never have been made. Each ion has the lowest form that any start reached. Other isomers weren't searched for, and may lie lower. Thresholds of attachment aren't checked against measurements."], "members": [{"member": "e⁻ + TiCl4(CO) → TiCl3(CO) + Cl⁻", "note": "ωB97M-V is 0.38 eV from CCSD(T) for this value, so the main value is unsure. CCSD(T) is unsure, since its triples move it by 0.64 eV for this value.", "ωB97M-V": -0.46, "PBE0-D3(BJ)": -0.27, "r²SCAN-D4": -0.03, "B2GP-PLYP-D3(BJ)": 0.03, "CCSD(T)": -0.08}, {"member": "e⁻ + ZrCl4(CO) → ZrCl3(CO) + Cl⁻", "ωB97M-V": 0.94, "PBE0-D3(BJ)": 0.8, "r²SCAN-D4": 0.76, "B2GP-PLYP-D3(BJ)": 1.05, "CCSD(T)": 1.09}, {"member": "e⁻ + HfCl4(CO) → HfCl3(CO) + Cl⁻", "ωB97M-V": 1.13, "PBE0-D3(BJ)": 0.95, "r²SCAN-D4": 0.9, "B2GP-PLYP-D3(BJ)": 1.21, "CCSD(T)": 1.26}], "agreement": {"margin": 0.05, "all methods": {"on_each_member's_sign": {"agree": 2, "disagree": 0, "too_close_to_tell": 1}, "on_each_pair's_order": {"agree": 3, "disagree": 0}}, "PBE0-D3(BJ) against ωB97M-V": {"on_each_member's_sign": {"agree": 3, "disagree": 0}, "on_each_pair's_order": {"agree": 3, "disagree": 0}, "mean_difference": -0.0433, "mean_absolute_difference_as_percent_of_the_mean_size": 20.2, "mean_absolute_difference_in_changes_between_members_as_percent_of_their_mean_size": 23.3}, "r²SCAN-D4 against ωB97M-V": {"on_each_member's_sign": {"agree": 2, "disagree": 0, "too_close_to_tell": 1}, "on_each_pair's_order": {"agree": 3, "disagree": 0}, "mean_difference": 0.00667, "mean_absolute_difference_as_percent_of_the_mean_size": 33.2, "mean_absolute_difference_in_changes_between_members_as_percent_of_their_mean_size": 41.5}, "B2GP-PLYP-D3(BJ) against ωB97M-V": {"on_each_member's_sign": {"agree": 2, "disagree": 0, "too_close_to_tell": 1}, "on_each_pair's_order": {"agree": 3, "disagree": 0}, "mean_difference": 0.227, "mean_absolute_difference_as_percent_of_the_mean_size": 26.9, "mean_absolute_difference_in_changes_between_members_as_percent_of_their_mean_size": 25.8}, "CCSD(T) against ωB97M-V": {"on_each_member's_sign": {"agree": 3, "disagree": 0}, "on_each_pair's_order": {"agree": 3, "disagree": 0}, "mean_difference": 0.22, "mean_absolute_difference_as_percent_of_the_mean_size": 26.1, "mean_absolute_difference_in_changes_between_members_as_percent_of_their_mean_size": 15.7}}}, {"quantity": "the threshold at 0 K of dissociative ionisation, in eV", "methods_and_checks": ["A threshold is the least energy that an electron has to bring for the parts at rest, with no barrier or resonance calculated, and a negative one means that the step gives out energy. Single points in PySCF, in a triple-zeta basis with diffuse functions (quadruple zeta for CCSD(T)), on ωB97X-D3(BJ) structures, with a shared spin–orbit shift and, unless the value is vertical, zero-point energy. A member may never have been made. Each ion has the lowest form that any start reached. Other isomers weren't searched for, and may lie lower. The check that follows covers only the members that are marked as within it. On 16 measured thresholds of dissociative ionisation (of halomethanes, three hydrides and three carbonyls), ωB97M-V is off by a mean of 0.25 eV (2.1%), which passes the limit of 3% that was set beforehand, as do its trends."], "members": [{"member": "e⁻ + TiCl4(CO) → TiCl3(CO)⁺ + Cl + 2 e⁻", "ωB97M-V": 11.44, "PBE0-D3(BJ)": 11.41, "r²SCAN-D4": 11.45, "B2GP-PLYP-D3(BJ)": 11.35, "CCSD(T)": 11.37}, {"member": "e⁻ + ZrCl4(CO) → ZrCl3(CO)⁺ + Cl + 2 e⁻", "ωB97M-V": 11.76, "PBE0-D3(BJ)": 11.7, "r²SCAN-D4": 11.75, "B2GP-PLYP-D3(BJ)": 11.72, "CCSD(T)": 11.73}, {"member": "e⁻ + HfCl4(CO) → HfCl3(CO)⁺ + Cl + 2 e⁻", "ωB97M-V": 11.84, "PBE0-D3(BJ)": 11.78, "r²SCAN-D4": 11.84, "B2GP-PLYP-D3(BJ)": 11.8, "CCSD(T)": 11.81}], "agreement": {"margin": 0.05, "all methods": {"on_each_member's_sign": {"agree": 3, "disagree": 0}, "on_each_pair's_order": {"agree": 3, "disagree": 0}}, "PBE0-D3(BJ) against ωB97M-V": {"on_each_member's_sign": {"agree": 3, "disagree": 0}, "on_each_pair's_order": {"agree": 3, "disagree": 0}, "mean_difference": -0.05, "mean_absolute_difference_as_percent_of_the_mean_size": 0.4, "mean_absolute_difference_in_changes_between_members_as_percent_of_their_mean_size": 7.5}, "r²SCAN-D4 against ωB97M-V": {"on_each_member's_sign": {"agree": 3, "disagree": 0}, "on_each_pair's_order": {"agree": 3, "disagree": 0}, "mean_difference": 0.0, "mean_absolute_difference_as_percent_of_the_mean_size": 0.1, "mean_absolute_difference_in_changes_between_members_as_percent_of_their_mean_size": 5.0}, "B2GP-PLYP-D3(BJ) against ωB97M-V": {"on_each_member's_sign": {"agree": 3, "disagree": 0}, "on_each_pair's_order": {"agree": 3, "disagree": 0}, "mean_difference": -0.0567, "mean_absolute_difference_as_percent_of_the_mean_size": 0.5, "mean_absolute_difference_in_changes_between_members_as_percent_of_their_mean_size": 12.5}, "CCSD(T) against ωB97M-V": {"on_each_member's_sign": {"agree": 3, "disagree": 0}, "on_each_pair's_order": {"agree": 3, "disagree": 0}, "mean_difference": -0.0433, "mean_absolute_difference_as_percent_of_the_mean_size": 0.4, "mean_absolute_difference_in_changes_between_members_as_percent_of_their_mean_size": 10.0}}}, {"quantity": "the threshold at 0 K of dissociative attachment, with the electron on what remains, in eV", "methods_and_checks": ["A threshold is the least energy that an electron has to bring for the parts at rest, with no barrier or resonance calculated, and a negative one means that the step gives out energy. Single points in PySCF, in a triple-zeta basis with diffuse functions (quadruple zeta for CCSD(T)), on ωB97X-D3(BJ) structures, with a shared spin–orbit shift and, unless the value is vertical, zero-point energy. A member may never have been made. Each ion has the lowest form that any start reached. Other isomers weren't searched for, and may lie lower. Thresholds of attachment aren't checked against measurements."], "members": [{"member": "e⁻ + TiCl4(CO) → TiCl3(CO)⁻ + Cl", "note": "ωB97M-V is 0.42 eV from CCSD(T) for this value, so the main value is unsure. CCSD(T) is unsure, since its triples move it by 0.73 eV for this value.", "ωB97M-V": 0.42, "PBE0-D3(BJ)": 0.45, "r²SCAN-D4": 0.67, "B2GP-PLYP-D3(BJ)": 0.91, "CCSD(T)": 0.84}, {"member": "e⁻ + ZrCl4(CO) → ZrCl3(CO)⁻ + Cl", "ωB97M-V": 2.12, "PBE0-D3(BJ)": 1.84, "r²SCAN-D4": 1.84, "B2GP-PLYP-D3(BJ)": 2.18, "CCSD(T)": 2.2}, {"member": "e⁻ + HfCl4(CO) → HfCl3(CO)⁻ + Cl", "ωB97M-V": 2.56, "PBE0-D3(BJ)": 2.23, "r²SCAN-D4": 2.22, "B2GP-PLYP-D3(BJ)": 2.6, "CCSD(T)": 2.62}], "agreement": {"margin": 0.05, "all methods": {"on_each_member's_sign": {"agree": 3, "disagree": 0}, "on_each_pair's_order": {"agree": 3, "disagree": 0}}, "PBE0-D3(BJ) against ωB97M-V": {"on_each_member's_sign": {"agree": 3, "disagree": 0}, "on_each_pair's_order": {"agree": 3, "disagree": 0}, "mean_difference": -0.193, "mean_absolute_difference_as_percent_of_the_mean_size": 12.5, "mean_absolute_difference_in_changes_between_members_as_percent_of_their_mean_size": 16.8}, "r²SCAN-D4 against ωB97M-V": {"on_each_member's_sign": {"agree": 3, "disagree": 0}, "on_each_pair's_order": {"agree": 3, "disagree": 0}, "mean_difference": -0.123, "mean_absolute_difference_as_percent_of_the_mean_size": 17.1, "mean_absolute_difference_in_changes_between_members_as_percent_of_their_mean_size": 27.6}, "B2GP-PLYP-D3(BJ) against ωB97M-V": {"on_each_member's_sign": {"agree": 3, "disagree": 0}, "on_each_pair's_order": {"agree": 3, "disagree": 0}, "mean_difference": 0.197, "mean_absolute_difference_as_percent_of_the_mean_size": 11.6, "mean_absolute_difference_in_changes_between_members_as_percent_of_their_mean_size": 21.0}, "CCSD(T) against ωB97M-V": {"on_each_member's_sign": {"agree": 3, "disagree": 0}, "on_each_pair's_order": {"agree": 3, "disagree": 0}, "mean_difference": 0.187, "mean_absolute_difference_as_percent_of_the_mean_size": 11.0, "mean_absolute_difference_in_changes_between_members_as_percent_of_their_mean_size": 16.8}}}]}